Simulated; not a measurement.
{"formula": "CsMn2PdBr8", "space_group": "P-1", "property": "orbital make-up of the electronic states", "method": {"name": "r²SCAN+U+rVV10 (U = 1.7 eV on Mn), with Löwdin's projections of the states", "program": "our DFT code", "known_error": "In our tests on eleven compounds of Cr to Ni, VASP's U, which acts on other orbitals than our DFT code's, gave the d states 1 to 9 points more of the valence edge, in one made the lowest empty state another band's, and moved the d states' centre up by up to 0.4 eV and the anion's p down by up to 0.6 in the five where those were compared, while another choice of orbitals often changes a share by 10 to 60% of itself."}, "notes": ["Our DFT code projects the states on free atoms' orbitals, made orthogonal by Löwdin's method, and our own script averages over energy, so counts and shares are approximate.", "A shell's centre is the mean energy of the middle 80% of its filled states, over all its element's atoms, and its marks are the means around their 10% and 90% points. Its count includes its share of the bonds, so a formally empty shell has one too.", "Energies are from the valence-band top, and states are counted down to −12 eV, or −17 for Cs 5p and Br 4p. A shell may have gaps between its marks, so its centre is a mean and needn't be a level. Weight in a distant band can pull a mark far out, and the centre too.", "The U lowers the filled states of the shell that it acts on and raises the empty ones, so these figures depend on its size.", "The shares of the highest filled and the lowest empty state are means over any states that are degenerate with them. Those within 0.3 eV can differ, since a flatter band nearby can outweigh that state.", "The rest of the states lies in shells that aren't named, such as most elements' outer s, or in no orbital, as between the atoms. Most metals' empty p shells aren't projected on, so their neighbours' counts and shares take in part of that weight.", "The empty d shell of Cs isn't projected on, so the other atoms' shares take in part of that weight.", "These states are calculated without spin–orbit coupling, which would split Br 4p and Cs 5p.", "The remaining notes are on the crystal's structure and ground state.", "r²SCAN+U+rVV10 can choose the wrong magnetic order, or give one to a crystal that really has none."], "caution": "The crystal's structure or ground state is in some doubt; see the notes after the results.", "structure": {"cell": {"a": 6.575, "b": 6.605, "c": 9.346, "alpha": 91.77, "beta": 91.41, "gamma": 117.66}, "sites": [["Cs", "1a", 0, 0, 0], ["Mn", "2i", 0.3437, 0.668, 0.2718], ["Pd", "1b", 0, 0, 0.5], ["Br", "2i", 0.029, 0.3222, 0.6636], ["Br", "2i", 0.291, 0.9606, 0.6552], ["Br", "2i", 0.3332, 0.3007, 0.3372], ["Br", "2i", 0.3339, 0.6716, 0.0105]], "relaxed_in": "r²SCAN+U+rVV10 (U = 1.7 eV on Mn)", "starting_structure": "a calculated one from the Alexandria database"}, "values": {"filled_shells": {"Cs 5p": {"electrons_per_atom": 6.0, "centre_eV": -6.79, "lower_mark_eV": -6.9, "upper_mark_eV": -6.6}, "Mn 3d": {"electrons_per_atom": 5.2, "centre_eV": -3.38, "lower_mark_eV": -4.3, "upper_mark_eV": -1.2}, "Pd 4d": {"electrons_per_atom": 8.7, "centre_eV": -3.11, "lower_mark_eV": -4.8, "upper_mark_eV": -1.1}, "Br 4p": {"electrons_per_atom": 5.5, "centre_eV": -2.11, "lower_mark_eV": -4.3, "upper_mark_eV": -0.6}}, "shares_within_0.3_eV_of_the_valence_band_top_percent": {"Br 4p": 81, "Pd 4d": 11, "Mn 3d": 5, "the rest": 2}, "shares_within_0.3_eV_of_the_conduction_band_bottom_percent": {"Br 4p": 60, "Pd 4d": 32, "Mn 3d": 3, "the rest": 4}, "shares_of_the_highest_filled_state_percent": {"Br 4p": 70, "Pd 4d": 24, "Mn 3d": 4, "the rest": 3}, "shares_of_the_lowest_empty_state_percent": {"Br 4p": 59, "Pd 4d": 34, "Mn 3d": 2, "the rest": 5}}, "ground_state": {"method": "r²SCAN+U+rVV10", "program": "our DFT code", "energy_above_hull_meV_per_atom": 88, "magnetic_order": "antiferromagnetic", "kind_of_order_is_decided_in_this_method": false}, "notes_on_the_results": {"notes": ["The highest energy at which Cs 5p holds most of the states is −6.66 eV, and the next band begins 1.40 eV above that.", "The remaining notes are on the crystal's structure and ground state.", "The crystal's relaxation began in space group P-3 with 12 atoms in the primitive cell, and didn't keep that symmetry.", "The magnetic order is undecided, since the lowest states are too close to rank with confidence.", "Against the structure on which the magnetic orders were first compared, the lowest one's relaxation strains the crystal by up to 4.3% and shifts atoms by up to 0.07 Å.", "The crystal has moments on Pd, which has no U, and in our tests on such compounds the gap in r²SCAN+U+rVV10 was typically a third of HSE06's."]}, "run_times": {"this_property": ["Our DFT code, r²SCAN+U+rVV10 single point with density of states (24 atoms, 45 k-points, 324-point k-mesh for the density of states, spin-polarised): 1.9 min on 16 vCPUs (AMD EPYC)."]}}